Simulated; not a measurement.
{"formula": "KGe3TaO9", "space_group": "P-6c2", "property": "surface energy and band edges", "of": {"face": "(0 0 0 1)", "terminations": ["half a plane of O, with KTa at 1.12 Å beneath it as cut", "half a plane of O, with Ge3O3 at 1.43 Å beneath it as cut"]}, "method": {"name": "r²SCAN on a slab", "program": "dft"}, "notes": ["The cut leaves half of one plane on each side, and a face that ends in a whole plane can have very different values.", "The cut breaks 10.6 K–O (2.93 to 3.56 Å), 3.5 Ge–O (1.73 Å) and 3.5 Ta–O (1.97 Å) bonds per nm², for the two new faces together.", "The slab's two sides differ, so its energy and stress are their means, and any pair of numbers is in the order of the terminations.", "The slab is bare and stoichiometric. A learned potential (PET-OMat) chose its cut.", "The values leave out spin–orbit coupling.", "The remaining notes are on the crystal's structure and ground state.", "In a wide-gap oxide of Ti, V, Nb, Ta, Mo or W, the gap in r²SCAN is typically 0 to 15% below the measured edge of absorption, by our tests."], "caution": "Some of these results are doubtful; see the notes after them.", "values": {"mean_surface_energy_J_per_m2": null, "ionisation_energy_eV": null, "electron_affinity_eV": null}, "structure": {"cell": {"a": 6.99, "c": 10.215}, "sites": [["K", "2a", 0, 0, 0], ["Ge", "6k", 0.4485, 0.0429, 0.25], ["Ta", "2c", "1/3", "2/3", 0], ["O", "6k", 0.4013, 0.2676, 0.25], ["O", "12l", 0.1066, 0.429, 0.1099]], "relaxed_in": "r²SCAN", "starting_structure": "a measured one from the Crystallography Open Database", "slab": {"atoms": 168, "thickness_A": 30.6, "surface_cell": {"a": 6.99, "b": 12.11, "gamma": 90.0}}}, "ground_state": {"method": "r²SCAN", "program": "dft", "energy_above_hull_meV_per_atom": 12, "magnetic_order": "none"}, "notes_on_the_results": {"notes": ["As cut, the slab has an electric field inside, from a polar cut or from charge that passes between its sides, and it wasn't relaxed. Another termination of this face needn't have one. Such a field tilts a slab's levels, and makes its energy depend on its thickness. So its figures are unreliable, and none is given as a value."], "on_the_method": {"known_error": "None applies, since it gives no value."}}, "run_times": {"this_property": ["The learned potential PET-OMat, first guess at the structure, which DFT may not use (28 atoms): 14 s on 4 vCPUs (AMD EPYC).", "The learned potential PET-OMat, screening and relaxations of candidate slabs, 8 runs: from 8 s (at most 128 atoms) to 18 min (at most 128 atoms, 9 faces) on 16 vCPUs, summing to 57 min.", "r²SCAN single point, 31 runs: from 15 s (56 atoms, 18 k-points) to 17 min (224 atoms, 18 k-points, cell with vacuum) on 16 vCPUs (AMD EPYC), summing to 2.6 h.", "r²SCAN single point, 3 runs (28 atoms): from 32 s (28 k-points) to 48 s (42 k-points) on 4 vCPUs (AMD EPYC), summing to 1.9 min.", "r²SCAN relaxation in a fixed cell, 3 runs (cell with vacuum): from 6.2 min (140 atoms, 2 k-points, 26 steps) to 21 min (224 atoms, 8 k-points, 14 steps) on 16 vCPUs, summing to 35 min.", "r²SCAN single point with band energies (224 atoms, 18 k-points, bands at 10 k-points, cell with vacuum): 11 min on 32 vCPUs (AMD EPYC).", "r²SCAN single point with band energies (28 atoms, 18 k-points, bands at 1 k-point): 15 s on 4 vCPUs (AMD EPYC).", "HSE06 single point with band energies (28 atoms, 18 k-points, bands at 1 k-point): 38 s on 16 vCPUs (AMD EPYC).", "Together these used 72 vCPU-hours.", "These runs were for 9 cuts of its faces together."]}}